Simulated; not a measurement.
{"formula": "V4OF11", "space_group": "C2", "property": "electric field gradients and quadrupole couplings", "method": {"name": "r²SCAN+U (U = 1 eV on V)", "program": "dft", "known_error": "In our tests on 74 crystals, none a known magnet or with a U, 83 quadrupole couplings lay typically 10% from the measured ones, but small ones can be far off, and in four salts with nearly degenerate d orbitals Fe's Mössbauer splittings were mostly 1.6 to 3 times too large."}, "notes": ["The gradients are for atoms at rest. Vzz is the tensor's principal value of largest size. A coupling is the size of eQVzz/h, for the isotope's tabulated quadrupole moment Q (Stone, IAEA, INDC(NDS)-0833, 2021). A site's number counts its element's sites in the structure's order.", "The gradients are those of the magnetic state, whose order, uneven filling of the orbitals or slight distortion can give a site a gradient or an asymmetry that the structure's symmetry forbids. Where it makes a site's atoms differ, the largest is given. An NQR line leaves out the hyperfine field of that order, which would split it.", "The remaining notes are on the crystal's structure and ground state.", "In our tests on five chlorides and bromides, the gap in r²SCAN with a U was up to 1.5 eV too narrow. We have tested no fluoride, whose gap may be several eV too narrow.", "r²SCAN+U can choose the wrong magnetic order, or give one to a crystal that really has none."], "caution": "Some of these results are doubtful; see the notes after them.", "structure": {"cell": {"a": 9.373, "b": 5.129, "c": 17.105, "beta": 103.19}, "sites": [["V", "4c", 0.0466, 0, 0.1831], ["V", "4c", 0.066, 0.4912, 0.6879], ["V", "4c", 0.189, 0.9889, 0.5627], ["V", "4c", 0.1915, 0.4892, 0.0643], ["O", "4c", 0.1163, 0.0726, 0.872], ["F", "2a", 0, 0.3806, 0], ["F", "2b", 0, 0.877, 0.5], ["F", "4c", 0.0171, 0.6753, 0.777], ["F", "4c", 0.03, 0.177, 0.2791], ["F", "4c", 0.1022, 0.3063, 0.5977], ["F", "4c", 0.1051, 0.7955, 0.0986], ["F", "4c", 0.1211, 0.6027, 0.3763], ["F", "4c", 0.1534, 0.2959, 0.1537], ["F", "4c", 0.1542, 0.81, 0.6545], ["F", "4c", 0.222, 0.1731, 0.4711], ["F", "4c", 0.2258, 0.678, 0.9736], ["F", "4c", 0.2475, 0.8919, 0.2468]], "relaxed_in": "r²SCAN+U (U = 1 eV on V)", "starting_structure": "a calculated one from the Materials Project"}, "values": {"sites": {"V1": {"Vzz_1e21_V_per_m2": -1.22, "asymmetry": 0.64, "Vzz_axis": "at 82° to its shortest bond (to O)", "isotope": "51V", "quadrupole_coupling_size_MHz": 1.54, "highest_NQR_line_MHz": 0.316}, "V2": {"Vzz_1e21_V_per_m2": -9.17, "asymmetry": 0.09, "Vzz_axis": "at 87° to its shortest bond (to F)", "isotope": "51V", "quadrupole_coupling_size_MHz": 11.5, "highest_NQR_line_MHz": 2.47}, "V3": {"Vzz_1e21_V_per_m2": -8.02, "asymmetry": 0.32, "Vzz_axis": "at 90° to its shortest bond (to F)", "isotope": "51V", "quadrupole_coupling_size_MHz": 10.1, "highest_NQR_line_MHz": 2.14}, "V4": {"Vzz_1e21_V_per_m2": -9.94, "asymmetry": 0.18, "Vzz_axis": "at 71° to its shortest bond (to F)", "isotope": "51V", "quadrupole_coupling_size_MHz": 12.5, "highest_NQR_line_MHz": 2.67}, "O": {"Vzz_1e21_V_per_m2": 0.54, "asymmetry": 0.92, "isotope": "17O", "quadrupole_coupling_size_MHz": 0.335, "highest_NQR_line_MHz": 0.09}, "F1": {"Vzz_1e21_V_per_m2": 10.4, "asymmetry": 0.16}, "F2": {"Vzz_1e21_V_per_m2": 10.1, "asymmetry": 0.01}, "F3": {"Vzz_1e21_V_per_m2": 10.8, "asymmetry": 0.16}, "F4": {"Vzz_1e21_V_per_m2": 10.8, "asymmetry": 0.33}, "F5": {"Vzz_1e21_V_per_m2": 10.0, "asymmetry": 0.28}, "F6": {"Vzz_1e21_V_per_m2": 11.5, "asymmetry": 0.32}, "F7": {"Vzz_1e21_V_per_m2": 9.93, "asymmetry": 0.05}, "F8": {"Vzz_1e21_V_per_m2": 10.6, "asymmetry": 0.1}, "F9": {"Vzz_1e21_V_per_m2": 9.65, "asymmetry": 0.18}, "F10": {"Vzz_1e21_V_per_m2": 9.67, "asymmetry": 0.16}, "F11": {"Vzz_1e21_V_per_m2": 10.0, "asymmetry": 0.22}, "F12": {"Vzz_1e21_V_per_m2": 9.44, "asymmetry": 0.23}}}, "ground_state": {"method": "r²SCAN+U", "program": "dft", "energy_above_hull_meV_per_atom": 2, "magnetic_order": "ferrimagnetic", "kind_of_order_is_decided_in_this_method": false}, "notes_on_the_results": {"notes": ["By Löwdin's projections, V2's d orbitals hold 3.04 electrons, and dxy + dx²−y² − (dxz + dyz)/2 − dz² is −0.70, with z along the axis of Vzz; V3's d orbitals hold 3.04 electrons, and dxy + dx²−y² − (dxz + dyz)/2 − dz² is −0.58, with z along the axis of Vzz; V4's d orbitals hold 3.05 electrons, and dxy + dx²−y² − (dxz + dyz)/2 − dz² is −0.61, with z along the axis of Vzz. These counts move charge from anions to cations, so they compare only between sites with like neighbours, and to about 0.03 electron. A positive imbalance makes Vzz more positive, but uneven p orbitals, which aren't counted, often outweigh it.", "Where the asymmetry is near 1, Vzz's sign and axis say little.", "The remaining notes are on the crystal's structure and ground state.", "The magnetic order is undecided, since the lowest states are too close to rank with confidence.", "The gap depends on the order: in r²SCAN+U and on the same k-points, another state, with opposed spins and no net moment, has a gap that is 0.18 eV wider.", "The electrons with a U may settle in several states, and this is the lowest that a search found in this cell."]}, "run_times": {"this_property": ["r²SCAN+U single point with electric field gradients (32 atoms, 120 k-points, spin-polarised): 2.9 min on 16 vCPUs (AMD EPYC).", "r²SCAN+U single point (32 atoms, 120 k-points, spin-polarised): 3.1 min on 16 vCPUs (AMD EPYC).", "Together these used 97 vCPU-minutes."]}}